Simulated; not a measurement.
{"film": "Mo3Si", "face": "Mo₃Si(110)", "precursor": "Mo((CH3)3CN)2(N(CH3)2)2", "co_reactants": ["SiH3N(CH3)2"], "about": "A calculated cycle of thermal atomic layer deposition (ALD), in growth on one face of the film itself, so it says nothing of nucleation on another material. Its values are calculated, and use a measurement only where they say so. The precursor and the process may never have been tried, and volatility wasn't calculated. * marks an adsorbed species, (g) a gas and (s) a solid. Formulas show which atoms are joined, and no multiple bonds.", "caveat": "In rev-vdW-DF2's tests of this slab with Cl, CO and an adatom, a finer k-mesh than the energies' moved an energy of adsorption by up to 0.008 eV (0.5%), a wider cell (where the site was the same) by 0.005 eV (0.3%), and more held layers by 0.05 eV (3.1%), where the percentages are of those energies' mean size.", "series": ["Thermal ALD on Mo₃Si(110) with SiH3N(CH3)2, in which the metal's precursor changes", "Thermal ALD on Mo₃Si(110) from Mo((CH3)3CN)2(N(CH3)2)2, in which the co-reactant changes", "Thermal ALD from Mo((CH3)3CN)2(N(CH3)2)2 and SiH3N(CH3)2, in which the film or its face changes"], "conditions": "Mo((CH3)3CN)2(N(CH3)2)2 at 10 Pa for 2 s, then SiH3N(CH3)2 at 100 Pa for 10 s, each followed by 5 s in vacuum.", "method": {"slab": "The slab was cut from the crystal at rev-vdW-DF2's lattice (a = 4.891 Å), and is 6.7 Å thick, with its lowest 44% of atoms held and Si outermost. In rev-vdW-DF2 it had the lowest surface energy of 15 endings of 5 low-index faces that aren't polar, each in its smallest cell, at chemical potentials midway between those of the film's equilibria with its two neighbouring solids.", "dft": "Plane-wave PAW DFT in our DFT code. Each adsorbed fragment and each step was calculated alone on a slab about 11 to 14 Å wide. Learned potentials proposed poses and paths, and rev-vdW-DF2 gave the structures and the adsorbates' harmonic vibrations. r²SCAN+rVV10, optB88-vdW and RPBE are single points on those. optB88-vdW is close kin to rev-vdW-DF2, so their agreement shows little. RPBE has no dispersion, and can leave a molecule unbound on those structures, which acts as a false barrier to its landing, so its kinetics means little for bulky precursors.", "network": "The steps were listed by rule: the loss of each ligand, the scissions of small fragments, chosen transfers of H and of ligands, and the ways to volatile products. A step outside that list may be faster. A metal complex or silane that any of our cycles doses is taken only in the pose in which it lands, even where a step makes it on the face. Some have a form that is lower by 0.2 to about 2 eV, so such a step can be far too slow. A larger ligand breaks down only by the one or two routes that a rough search with the learned potential PET-MAD found easiest, and takes H in one order. That choice matters: for one Ru precursor, adding other cycles' carbon fragments cut the growth 7 to 600 times, and the precursor's own deposition thousands of times.", "rates": "Harmonic transition-state theory, on the adsorbates' own modes less a saddle's lowest, with those under 50 cm⁻¹ raised to that, and ideal gases with their full entropy. There's no tunnelling, and equivalent paths count once. Diffusion and a molecule's landing in its adsorbed state are assumed to have no barrier. An atom joins or leaves a solid, with no barrier, as a bare adatom. On a flat face a lone one usually lies well above the solid, so the last ligand may leave more easily at a real step or island. A metal atom can also do so with one of the face's O, as at a kink, and in a further run with one halogen. Either can give etching, which may or may not be real. Where DFT's layers of a compound film's own elements, or of Al or Zn, gather into islands, atoms also pass straight between those and the solids, which can speed etching as well as growth, though a step's values are a lone adatom's. Other atoms first have to leave theirs.", "simulation": "Our own mean-field rate equations, with 15 sites a nm² and nothing fitted to measurements, ran from the clean face for up to 100 cycles. Residues can go on building up for thousands, so even a growth that isn't marked as still changing may later fall, or stop. By-products never return, one with a metal, Si or B but no C or H leaves no faster than its vapour pressure in that functional allows (where it isn't also a reactant, and the calculated solids and 100 Pa of O2 can make it up; RPBE's is often many powers of ten above the others', and can give false etching), and the face keeps its structure. In a cycle, residues stay on top and block the face, and a solid that their chemical potentials favour is only noted. The precursor was also run by itself, on the steps that all its cycles on this face share, and once more with its metal's carbides, nitrides, oxides and phosphides free to grow and one atomic layer of the film within reach. Any carbon of its own can also become graphite, with no barrier, in a third such run, and in no other. In those three its own O, and its N except on a nitride, are crowded as its other fragments are. No other solid has a surface of its own, so the model can miss the growth of an oxide that ends a real window. The cycles ended sooner only where they repeated exactly, or were very slow to integrate. Any others are marked as still changing if their deposit varied by over 5% plus 0.005 atoms a nm² in the last 30, unless they swing. A swing's mean can depend on the time steps. The metal and each calculated compound of the film's two elements can grow, with no barrier to nucleation or to mixing, though a bare metal atom reaches a compound only through its pure solid, and one atomic layer of the earlier film can react in each cycle, or in the whole of a reactant's run by itself. Many windows rest on that depth. Si or B that nothing takes up stays adsorbed, so its dose limits itself by assumption. Bare foreign adatoms that are under 1e-20 a site name no solid, unless the face also holds islands of them, or bare carbon chains.", "crowding": "A fragment's binding weakens as in DFT's layers of it, or of one with the same two or more atoms other than H, and steeply beyond the densest, which a small cell can make too sharp for a large ligand. Any other, and NH3, is raised by the layer's spreading pressure times its van der Waals footprint, and if it's volatile by at most its binding. Any attraction in DFT's layers is left out, unless single atoms gather into islands. A gas with a calculated vapour pressure counts as volatile above 1e-4 Pa, a sharp switch that can itself start or stop the growth. Only this cycle's own layers lend their curves, so another cycle on this face may crowd the same fragment differently. A molecule that may lie on top of the layer takes almost no room, so one that evaporates slowly can pile up past a layer. A metal complex's saddle is raised as its reactants are, and any other by the mean of its two sides. There are no hydrogen bonds between unlike species, so NH3 and H2O are hindered too much. In 5678 of our rev-vdW-DF2 calculations of a fragment or a saddle in a layer of another, made after this rule was chosen, the mean rise was 0.52 eV, and 0.80 eV by this rule, whose mean error was 0.50 eV (77% of the rises' mean size). 40% of those layers were of O, CO, Cl or F, and 75% on pure metals. A full layer can jam, since a step's products need their whole size in it, which can give a false lack of growth. Growth can be very sensitive to those sizes: making one residue 7% smaller cut one cycle's a hundredfold, and giving fragments that differ only in H their own sizes, in place of one, moved some onsets by over 200 K, in several functionals alike. The model also assumes that H crowds only H, that bare metal atoms crowd only each other, that a co-reactant's own O, N, halogen, Si, B, Al or Zn species crowd only each other (but for O beside a halide or oxide precursor), and that all the rest crowd each other. In DFT's layers those groups do crowd each other. The assumption stands in for a real layer's defects and for reactions on top of it, so the groups' amounts can add up to more than a real face holds. One further run has a single group. Where a layer was calculated in two cells, and its lone fragment binds more strongly in the wider one than in the narrower, that gain is left out, as is any smaller repulsion."}, "checks_against_measurements": ["This model missed our pass mark against published processes (70% of each outcome right, and temperatures within 50 K, better than guessing their median and 75% in order). So did an earlier version, whose cases guided its changes. It ran at its own doses, on flat faces, and is fitted to no case, but wasn't built blind to any. Growth counted, self-limited or not, at any temperature that the paper tried, unless one foreign solid stayed favoured. The figures are rev-vdW-DF2's. Its new cases are too few for a pass. Of 6 processes that grew the metal, it grew it in 3, but all of those are just old cases with one more dose. In 6 that grew an oxide or a nitride, it grew no metal, but nothing else either. For 7 precursors, its temperatures of decomposition were a mean 219 K from the published ones (42% of the absolute temperature; +162 K with its sign), or 120 K (23%; +40 K) if their carbon can become graphite, against 85 K for guessing their median. Many of the published ones are only upper bounds, and one is disputed. On the old cases, which are no test of the changes, it grew the metal in 19 of the 24 that did (RPBE in 4, and rev-vdW-DF2 in 2 if every adsorbate crowds every other), and wrongly in 3 of the 11 that didn't. It was off by 78 K (16%; +58 K) in 18 lowest reported temperatures of growth, against 47 K for guessing, and by 267 K (50%; +255 K) in 8 of decomposition, or 126 K (24%; +37 K) with graphite, against 86 K. Temperatures outside 50 to 650 °C count as those ends, and without graphite 9 of the 15 precursors didn't decompose below 650 °C. Most of the processes that grew the metal burn the ligands of Ru, Rh or Ir, and none confirms the model's growth from a chloride, or of a silicide or an aluminide.", "Against the tabulated enthalpies of 26 whole reactions of 12 precursors (halides, carbonyls and RuO₄), for each molecule of precursor, the mean absolute error was 1.57 eV (47% of the mean size) in rev-vdW-DF2, 1.59 (47%) in r²SCAN+rVV10, 1.94 (57%) in optB88-vdW and 1.76 (52%) in RPBE. Every one was too far uphill in every method, so the methods' spread doesn't show this error. VASP repeated three of them in all but RPBE, and was a further 0.05 to 0.36 eV uphill (2% to 13% of the error). In rev-vdW-DF2, 93 differences between them of over 0.3 eV (5.1 on average) were 15% off, and 95% had the right sign. So rev-vdW-DF2 missed our pass mark (0.5 eV and 15%). For 3 that burn two precursors' ligands, the mean absolute error was 5.53 eV (8.9% of the mean size) in rev-vdW-DF2, 4.46 (7.1%) in r²SCAN+rVV10, 5.67 (9.1%) in optB88-vdW and 4.88 (7.8%) in RPBE. So rev-vdW-DF2 missed our pass mark (the same).", "Against 15 barriers of small molecules on Ru, Rh, Ir and NiAl, derived from measurements (three are those of functionals that match molecular beams, one of them RPBE), the mean absolute error was 0.41 eV (46% of the mean size) in rev-vdW-DF2, 0.50 (55%) in r²SCAN+rVV10, 0.35 (39%) in optB88-vdW and 0.16 (18%) in RPBE. On average rev-vdW-DF2 put the 7 from the gas 0.56 eV (77%) too low, the 5 splittings on the surface 0.29 eV (31%) too low and the 3 recombinations 0.28 eV (22%) too high. In rev-vdW-DF2, 29 differences between them of over 0.2 eV (0.87 on average) were 58% off, and 86% had the right sign. So rev-vdW-DF2 missed our pass mark (0.2 eV and 25%, with differences under 50% off and 85% right in sign). RPBE met it. Trends between faces are barely tested. No measured case had a halogen, a precursor or a large ligand, or was on Mo or a silicide.", "Against 9 binding energies of H, O and small molecules on Ru, Rh and Ir, derived from measurements, the mean absolute error was 0.33 eV (29% of the mean size) in rev-vdW-DF2, 0.49 (43%) in r²SCAN+rVV10, 0.33 (29%) in optB88-vdW and 0.29 (25%) in RPBE. In rev-vdW-DF2, all of them were too strong. RPBE's error is mostly that of NH₃ and two alkanes, which it binds too weakly or not at all. In rev-vdW-DF2, 7 differences between them of over 0.2 eV (0.61 on average) were 25% off, and 100% had the right sign. So rev-vdW-DF2 missed our pass mark (0.2 eV and 25%, with differences under 50% off and 85% right in sign). Trends between faces are barely tested. No measured case had a halogen, a precursor or a large ligand, or was on Mo or a compound."], "this_network": {"fragments": 81, "steps": {"with a saddle": 125}, "layers": 17}, "how_steps_are_given": "Each functional's list is the reaction energy and the barrier (electronic, in eV), and log10 of the rate constant per second at 200, 300 and 400 °C. All are for the bare face, and count from reactants that lie apart, so crowding changes them. A rate is the constant times each reactant's coverage, and a landing's is for one site at its dose's pressure. The bonds and the prefactor are rev-vdW-DF2's, and the prefactor goes with the electronic barrier at 300 °C. The lists of fastest steps rank only scissions, chosen transfers and desorption, and not additions or most other reverse steps, which may be faster.", "cycle": {"simulation": "rev-vdW-DF2's at 275 °C", "outcome": "growth, off the film's composition, with solid C favoured; the deposit rises steeply with a longer dose of Mo((CH3)3CN)2(N(CH3)2)2, to several layers", "its mean cycle's balance for each Mo atom, to two figures, without traces but with side reactions, which an endless supply of gas can make huge": "Mo((CH3)3CN)2(N(CH3)2)2(g) + 2 SiH3N(CH3)2(g) → MoSi2(s) + 2 CH3C(CH2)CH3(g) + 2.7 CH3NCH2(g) + 2.5 HCN(g) + 7.9 H2(g) + 0.36 N2(g)", "route": "One closed route along that cycle's net flows, for one unit of MoSi2. Others run beside it, so its net reaction needn't be the balance.", "net": {"reaction": "Mo((CH3)3CN)2(N(CH3)2)2(g) + 2 SiH3N(CH3)2(g) → MoSi2(s) + 2 CH3C(CH2)CH3(g) + 2 CH3NCH2(g) + 4 HCN(g) + 9 H2(g)", "electronic energy, and free energy at 200, 300 and 400 °C with each gas at 1 bar, in eV": {"rev-vdW-DF2": [10.07, -0.94, -2.83, -4.74], "r²SCAN+rVV10": [11.18, 0.17, -1.72, -3.63], "optB88-vdW": [10.37, -0.64, -2.53, -4.44], "RPBE": [8.15, -2.86, -4.75, -6.66]}, "agreement": "The functionals agree on the sign at 300 °C, where they differ by up to 3.03 eV, or 102% of its mean size.", "by_other_methods": {"about": "Enthalpy at 298 K, partly from measurement. The gases and the solid's free atoms are in each method, in Gaussians, with rev-vdW-DF2's vibrations. The atoms condense by their elements' measured enthalpies of sublimation (CRC Handbook, 2000), and a compound forms from its elements in rev-vdW-DF2. It has no spin–orbit coupling, whose lowering of a heavy atom would put deposition further downhill. No rate or simulation uses it. Against the tabulated enthalpies of 12 reductions of gaseous halides and oxides by H₂, the mean absolute error was 0.46 eV (20% of the mean size) in ωB97M-V, 0.55 (23%) in ωB97M(2) and 0.35 (15%) in CCSD(T). So ωB97M-V missed our pass mark (0.5 eV and 15%). On the 26 reactions by which the slabs' methods were checked, the mean absolute error was 0.72 eV (21% of the mean size) in ωB97M-V, 0.85 (25%) in ωB97M(2) and 0.32 (9.4%) in CCSD(T). On the 3 that burn ligands, the mean absolute error was 1.68 eV (2.7% of the mean size) in ωB97M-V, 1.68 (2.7%) in ωB97M(2) and 0.32 (2.1%) in CCSD(T) (on the 1 that gave a value). No scored case had Rh or Ir.", "enthalpy_at_25_°C_eV": {"ωB97M-V": 6.91, "ωB97M(2)": 7.54}}}, "doses": [{"dose": "Mo((CH3)3CN)2(N(CH3)2)2", "sum": "Mo((CH3)3CN)2(N(CH3)2)2(g) + 2 Si* → MoSi2(s) + 2 CH3C(CH2)CH3(g) + 2 CH3NCH2(g) + 2 H2(g) + 2 N*", "steps": [{"step": "Mo((CH3)3CN)2(N(CH3)2)2(g) → Mo((CH3)3CN)2(N(CH3)2)2*", "rev-vdW-DF2": [-3.22, 0.0, 3.7, 3.6, 3.6], "r²SCAN+rVV10": [-3.54, 0.0, 3.7, 3.6, 3.6], "optB88-vdW": [-3.31, 0.0, 3.7, 3.6, 3.6], "RPBE": [0.46, 0.46, -12.9, -11.8, -11.1]}, {"step": "Mo((CH3)3CN)2(N(CH3)2)2* → Mo((CH3)3CN)2(N(CH3)2)* + N(CH3)2*", "rev-vdW-DF2": [-0.65, 4.1, 5.8, 6.9], "r²SCAN+rVV10": [-0.68, 1.03, 2.2, 4.1, 5.5], "optB88-vdW": [-0.58, 0.79, 4.8, 6.3, 7.3], "RPBE": [-1.28, 0.41, 8.8, 9.6, 10.1], "log10_prefactor": 13.2}, {"step": "Mo((CH3)3CN)2(N(CH3)2)* → Mo((CH3)3CN)2* + N(CH3)2*", "rev-vdW-DF2": [-0.57, 0.49, 7.8, 8.6, 9.2], "r²SCAN+rVV10": [-0.5, 0.5, 7.6, 8.5, 9.1], "optB88-vdW": [-0.53, 0.55, 7.1, 8.1, 8.8], "RPBE": [-0.55, 0.84, 4.0, 5.5, 6.6], "log10_prefactor": 12.9}, {"step": "Mo((CH3)3CN)2* → Mo(CH3C(CH2)(CH3)N)((CH3)3CN)* + H*", "rev-vdW-DF2": [0.49, 0.99, 3.2, 4.8, 6.0], "r²SCAN+rVV10": [0.48, 1.06, 2.5, 4.2, 5.5], "optB88-vdW": [0.67, 1.11, 2.0, 3.8, 5.1], "RPBE": [0.77, 1.13, 1.8, 3.6, 4.9], "log10_prefactor": 13.6}, {"step": "Mo(CH3C(CH2)(CH3)N)((CH3)3CN)* → Mo((CH3)3CN)* + CH3C(CH2)(CH3)N*", "rev-vdW-DF2": [0.03, 0.96, 3.1, 4.9, 6.2], "r²SCAN+rVV10": [0.0, 1.02, 2.4, 4.3, 5.7], "optB88-vdW": [0.05, 0.92, 3.5, 5.3, 6.5], "RPBE": [0.24, 0.92, 3.5, 5.3, 6.5], "log10_prefactor": 13.3}, {"step": "Mo((CH3)3CN)* → Mo(CH3C(CH2)(CH3)N)* + H*", "rev-vdW-DF2": [0.54, 0.83, 5.3, 6.7, 7.6], "r²SCAN+rVV10": [0.55, 0.92, 4.4, 5.9, 6.9], "optB88-vdW": [0.66, 0.88, 4.8, 6.2, 7.2], "RPBE": [0.84, 4.2, 5.6, 6.6], "log10_prefactor": 13.9}, {"step": "Mo(CH3C(CH2)(CH3)N)* → Mo* + CH3C(CH2)(CH3)N*", "rev-vdW-DF2": [0.16, 0.8, 4.2, 5.8, 6.9], "r²SCAN+rVV10": [0.3, 0.94, 2.7, 4.5, 5.8], "optB88-vdW": [0.12, 0.72, 5.0, 6.4, 7.4], "RPBE": [0.05, 0.74, 4.9, 6.3, 7.3], "log10_prefactor": 12.8}, {"step": "CH3C(CH2)(CH3)N* → CH3C(CH2)CH3* + N*", "times": "2", "rev-vdW-DF2": [1.01, 1.09, 2.9, 4.9, 6.3], "r²SCAN+rVV10": [1.1, 1.17, 2.0, 4.2, 5.7], "optB88-vdW": [0.9, 1.02, 3.6, 5.5, 6.8], "RPBE": [0.75, 0.87, 5.3, 6.9, 8.0], "log10_prefactor": 14.5}, {"step": "CH3C(CH2)CH3* → CH3C(CH2)CH3(g)", "times": "2", "rev-vdW-DF2": [0.59, 0.59, 10.5, 11.4, 12.1], "r²SCAN+rVV10": [0.65, 0.65, 9.9, 10.9, 11.6], "optB88-vdW": [0.66, 0.66, 9.9, 10.9, 11.6], "RPBE": [-0.22, 0.0, 13.0, 13.1, 13.1], "log10_prefactor": 16.7}, {"step": "N(CH3)2* → CH3NCH2* + H*", "times": "2", "rev-vdW-DF2": [0.37, 0.94, 4.1, 5.6, 6.6], "r²SCAN+rVV10": [0.41, 1.01, 3.3, 5.0, 6.1], "optB88-vdW": [0.44, 1.02, 3.2, 4.9, 6.1], "RPBE": [0.55, 1.06, 2.8, 4.6, 5.8], "log10_prefactor": 13.9}, {"step": "CH3NCH2* → CH3NCH2(g)", "times": "2", "rev-vdW-DF2": [1.68, 1.68, 1.1, 4.0, 6.1], "r²SCAN+rVV10": [1.74, 1.74, 0.4, 3.5, 5.6], "optB88-vdW": [1.66, 1.66, 1.2, 4.1, 6.2], "RPBE": [0.68, 0.68, 11.7, 12.8, 13.1], "log10_prefactor": 18.8}, {"step": "2 H* → H2*", "times": "2", "rev-vdW-DF2": [-0.2, 0.04, 13.0, 13.1, 13.1], "r²SCAN+rVV10": [-0.16, 0.1, 13.0, 13.1, 13.1], "optB88-vdW": [-0.27, 0.0, 13.0, 13.1, 13.1], "RPBE": [-0.3, 0.0, 13.0, 13.1, 13.1], "log10_prefactor": 13.4}, {"step": "H2* → H2(g)", "times": "2", "rev-vdW-DF2": [0.38, 0.38, 11.6, 12.2, 12.5], "r²SCAN+rVV10": [0.45, 0.45, 10.9, 11.5, 12.0], "optB88-vdW": [0.32, 0.32, 12.2, 12.6, 12.9], "RPBE": [0.16, 0.16, 13.0, 13.1, 13.1], "log10_prefactor": 15.5}, {"step": "Mo* → Mo(s)", "reaction_energy_eV": {"rev-vdW-DF2": -1.19, "r²SCAN+rVV10": -1.27, "optB88-vdW": -1.19, "RPBE": -1.09}}, {"step": "1/2 Mo(s) + Si* → 1/2 MoSi2(s)", "times": "2", "reaction_energy_eV": {"rev-vdW-DF2": -0.33, "r²SCAN+rVV10": -0.4, "optB88-vdW": -0.3, "RPBE": -0.4}}]}, {"dose": "SiH3N(CH3)2", "sum": "2 SiH3N(CH3)2(g) + 2 N* → 4 HCN(g) + 7 H2(g) + 2 Si*", "steps": [{"step": "SiH3N(CH3)2(g) → SiH3N(CH3)2*", "times": "2", "rev-vdW-DF2": [-2.26, 0.0, 5.0, 4.9, 4.9], "r²SCAN+rVV10": [-2.46, 0.0, 5.0, 4.9, 4.9], "optB88-vdW": [-2.1, 0.0, 5.0, 4.9, 4.9], "RPBE": [-1.1, 0.0, 5.0, 4.9, 4.9]}, {"step": "SiH3N(CH3)2* → SiH2N(CH3)2* + H*", "times": "2", "rev-vdW-DF2": [0.24, 0.24, 10.7, 11.2, 11.5], "r²SCAN+rVV10": [0.29, 0.29, 10.2, 10.8, 11.2], "optB88-vdW": [0.26, 0.26, 10.5, 11.0, 11.4], "RPBE": [0.28, 0.28, 10.3, 10.9, 11.3], "log10_prefactor": 13.3}, {"step": "SiH2N(CH3)2* → SiHN(CH3)2* + H*", "times": "2", "rev-vdW-DF2": [0.35, 0.35, 9.4, 10.1, 10.6], "r²SCAN+rVV10": [0.38, 0.38, 9.0, 9.8, 10.3], "optB88-vdW": [0.36, 0.36, 9.2, 10.0, 10.5], "RPBE": [0.46, 0.46, 8.2, 9.1, 9.7], "log10_prefactor": 13.1}, {"step": "SiHN(CH3)2* → N(CH3)2* + SiH*", "times": "2", "rev-vdW-DF2": [0.16, 0.55, 8.6, 9.6, 10.3], "r²SCAN+rVV10": [0.14, 0.5, 9.1, 10.0, 10.6], "optB88-vdW": [0.22, 0.66, 7.4, 8.6, 9.4], "RPBE": [0.14, 0.43, 9.8, 10.6, 11.1], "log10_prefactor": 14.4}, {"step": "N(CH3)2* → CH3NCH2* + H*", "times": "2", "values": "as above"}, {"step": "CH3NCH2* → CH3NCH* + H*", "times": "2", "rev-vdW-DF2": [0.36, 0.78, 6.8, 8.0, 8.9], "r²SCAN+rVV10": [0.35, 0.82, 6.3, 7.6, 8.5], "optB88-vdW": [0.46, 0.79, 6.6, 7.9, 8.8], "RPBE": [0.46, 0.74, 7.2, 8.3, 9.2], "log10_prefactor": 14.9}, {"step": "CH3NCH* → CH3N* + CH*", "times": "2", "rev-vdW-DF2": [-0.22, 0.93, 4.1, 5.8, 6.9], "r²SCAN+rVV10": [-0.17, 0.96, 3.8, 5.5, 6.7], "optB88-vdW": [-0.24, 0.92, 4.2, 5.8, 7.0], "RPBE": [-0.2, 0.94, 4.0, 5.7, 6.9], "log10_prefactor": 13.9}, {"step": "CH3N* → CH2N* + H*", "times": "2", "rev-vdW-DF2": [0.51, 0.88, 4.5, 5.9, 6.9], "r²SCAN+rVV10": [0.52, 0.89, 4.4, 5.8, 6.8], "optB88-vdW": [0.59, 0.96, 3.7, 5.2, 6.3], "RPBE": [0.68, 1.0, 3.2, 4.9, 6.0], "log10_prefactor": 13.7}, {"step": "CH2N* → HCN* + H*", "times": "2", "rev-vdW-DF2": [0.6, 1.15, 2.4, 4.3, 5.6], "r²SCAN+rVV10": [0.6, 1.17, 2.2, 4.1, 5.5], "optB88-vdW": [0.71, 1.25, 1.4, 3.5, 4.9], "RPBE": [0.82, 1.22, 1.6, 3.7, 5.1], "log10_prefactor": 14.4}, {"step": "SiH* → Si* + H*", "times": "2", "rev-vdW-DF2": [0.02, 0.29, 10.3, 10.8, 11.1], "r²SCAN+rVV10": [0.04, 0.39, 9.2, 9.9, 10.3], "optB88-vdW": [0.14, 0.35, 9.6, 10.2, 10.6], "RPBE": [0.16, 0.37, 9.5, 10.1, 10.5], "log10_prefactor": 13.3}, {"step": "CH* + N* → HCN*", "times": "2", "rev-vdW-DF2": [-0.1, 0.79, 4.2, 5.7, 6.7], "r²SCAN+rVV10": [-0.15, 0.81, 4.0, 5.6, 6.6], "optB88-vdW": [-0.05, 0.81, 4.0, 5.5, 6.6], "RPBE": [0.01, 0.93, 2.7, 4.5, 5.7], "log10_prefactor": 12.6}, {"step": "HCN* → HCN(g)", "times": "4", "rev-vdW-DF2": [1.54, 1.54, 1.4, 4.2, 6.1], "r²SCAN+rVV10": [1.59, 1.59, 0.9, 3.8, 5.8], "optB88-vdW": [1.44, 1.44, 2.5, 5.1, 6.9], "RPBE": [0.67, 0.67, 10.7, 11.9, 12.7], "log10_prefactor": 17.8}, {"step": "2 H* → H2*", "times": "7", "values": "as above"}, {"step": "H2* → H2(g)", "times": "7", "values": "as above"}]}]}, "competing_reactions": {"fastest_steps_of_each_reactant_and_ligand": {"Mo((CH3)3CN)2(N(CH3)2)2*": [{"step": "Mo((CH3)3CN)2(N(CH3)2)2* → Mo((CH3)3CN)2(CH3NCH2)(N(CH3)2)* + H*", "rev-vdW-DF2": [0.41, 0.92, 4.3, 5.9, 6.9], "r²SCAN+rVV10": [0.53, 1.04, 3.0, 4.7, 6.0], "optB88-vdW": [0.48, 0.99, 3.5, 5.2, 6.4], "RPBE": [0.16, 0.63, 7.3, 8.3, 9.1], "log10_prefactor": 13.9}, {"step": "Mo((CH3)3CN)2(N(CH3)2)2* → Mo((CH3)3CN)2(N(CH3)2)* + N(CH3)2*", "values": "as above"}, {"step": "Mo((CH3)3CN)2(N(CH3)2)2* + H* → Mo((CH3)3CN)2(N(CH3)2)* + HN(CH3)2*", "rev-vdW-DF2": [-0.86, 1.26, 1.4, 3.7, 5.3], "r²SCAN+rVV10": [-0.92, 1.41, -0.2, 2.4, 4.2], "optB88-vdW": [-0.86, 1.3, 1.0, 3.3, 5.0], "RPBE": [-1.69, 0.8, 6.3, 7.7, 8.8], "log10_prefactor": 14.8}, {"step": "Mo((CH3)3CN)2(N(CH3)2)2* → Mo((CH3)3CN)2(N(CH3)2)2(g)", "rev-vdW-DF2": [3.22, 3.22, -9.7, -3.8, 0.3], "r²SCAN+rVV10": [3.54, 3.54, -13.0, -6.6, -2.1], "optB88-vdW": [3.31, 3.31, -10.6, -4.6, -0.4], "RPBE": [-0.46, 0.0, 13.0, 13.1, 13.1], "log10_prefactor": 24.5}], "SiH3N(CH3)2*": [{"step": "SiH3N(CH3)2* → SiH2N(CH3)2* + H*", "values": "as above"}, {"step": "SiH3N(CH3)2* → N(CH3)2* + SiH3*", "rev-vdW-DF2": [0.44, 1.54, -1.8, 1.0, 2.9], "r²SCAN+rVV10": [0.49, 1.66, -3.1, -0.1, 2.0], "optB88-vdW": [0.46, 1.52, -1.7, 1.1, 3.0], "RPBE": [0.46, 1.6, -2.4, 0.4, 2.5], "log10_prefactor": 14.5}, {"step": "SiH3N(CH3)2* → SiH3N(CH3)2(g)", "rev-vdW-DF2": [2.26, 2.26, -4.4, -0.3, 2.5], "r²SCAN+rVV10": [2.46, 2.46, -6.5, -2.0, 1.1], "optB88-vdW": [2.1, 2.1, -2.6, 1.1, 3.8], "RPBE": [1.1, 1.1, 7.9, 9.9, 11.2], "log10_prefactor": 19.6}], "(CH3)3CN*": [{"step": "(CH3)3CN* → CH3C(CH2)(CH3)N* + H*", "rev-vdW-DF2": [0.27, 1.34, -0.4, 1.8, 3.4], "r²SCAN+rVV10": [0.25, 1.39, -1.0, 1.4, 3.0], "optB88-vdW": [0.37, 1.42, -1.3, 1.1, 2.8], "RPBE": [0.46, 1.47, -1.8, 0.7, 2.4], "log10_prefactor": 13.6}], "N(CH3)2*": [{"step": "N(CH3)2* → CH3NCH2* + H*", "values": "as above"}]}, "the_precursor_alone": {"about": "One dose and purge of the precursor on the clean face at 400 °C, in rev-vdW-DF2's simulation.", "gases_given_off_less_taken_up_per_nm2": {"H2(g)": 290, "CH3C(CH2)CH3(g)": 190, "HCN(g)": 140, "CH3NCH2(g)": 120, "Mo((CH3)3CN)2(N(CH3)2)2(g)": -94, "N2(g)": 59, "CH3CCH(g)": 0.0078}, "left_on_each_nm2": {"C2*": 1.5, "N*": 0.71, "C*": 0.075}, "one_of_its_routes": "Mo((CH3)3CN)2(N(CH3)2)2(g) → Mo(s) + 2 CH3C(CH2)CH3(g) + 2 CH3NCH2(g) + 2 H2(g) + N2(g)", "steps": [{"step": "Mo((CH3)3CN)2(N(CH3)2)2(g) → Mo((CH3)3CN)2(N(CH3)2)2*", "values": "as above"}, {"step": "Mo((CH3)3CN)2(N(CH3)2)2* → Mo((CH3)3CN)2(CH3NCH2)(N(CH3)2)* + H*", "values": "as above"}, {"step": "Mo((CH3)3CN)2(CH3NCH2)(N(CH3)2)* → Mo((CH3)3CN)2(N(CH3)2)* + CH3NCH2*", "rev-vdW-DF2": [-0.69, 0.36, 9.4, 10.1, 10.5], "r²SCAN+rVV10": [-0.8, 0.38, 9.2, 9.9, 10.4], "optB88-vdW": [-0.61, 0.37, 9.4, 10.0, 10.5], "RPBE": [-0.89, 0.3, 10.1, 10.7, 11.0], "log10_prefactor": 13.3}, {"step": "Mo((CH3)3CN)2(N(CH3)2)* → Mo((CH3)3CN)2* + N(CH3)2*", "values": "as above"}, {"step": "Mo((CH3)3CN)2* → Mo(CH3C(CH2)(CH3)N)((CH3)3CN)* + H*", "values": "as above"}, {"step": "Mo(CH3C(CH2)(CH3)N)((CH3)3CN)* → Mo((CH3)3CN)* + CH3C(CH2)(CH3)N*", "values": "as above"}, {"step": "Mo((CH3)3CN)* → Mo(CH3C(CH2)(CH3)N)* + H*", "values": "as above"}, {"step": "Mo(CH3C(CH2)(CH3)N)* → Mo* + CH3C(CH2)(CH3)N*", "values": "as above"}, {"step": "CH3C(CH2)(CH3)N* → CH3C(CH2)CH3* + N*", "times": "2", "values": "as above"}, {"step": "CH3C(CH2)CH3* → CH3C(CH2)CH3(g)", "times": "2", "values": "as above"}, {"step": "N(CH3)2* → CH3NCH2* + H*", "values": "as above"}, {"step": "CH3NCH2* → CH3NCH2(g)", "times": "2", "values": "as above"}, {"step": "2 H* → H2*", "times": "2", "values": "as above"}, {"step": "H2* → H2(g)", "times": "2", "values": "as above"}, {"step": "2 N* → N2*", "rev-vdW-DF2": [0.1, 1.23, -0.1, 2.2, 3.8], "r²SCAN+rVV10": [0.01, 1.28, -0.7, 1.7, 3.4], "optB88-vdW": [0.12, 1.29, -0.7, 1.7, 3.4], "RPBE": [-0.29, 1.35, -1.4, 1.1, 2.9], "log10_prefactor": 13.0}, {"step": "N2* → N2(g)", "rev-vdW-DF2": [0.64, 0.64, 9.3, 10.3, 11.0], "r²SCAN+rVV10": [0.63, 0.63, 9.4, 10.4, 11.1], "optB88-vdW": [0.64, 0.64, 9.3, 10.3, 11.0], "RPBE": [0.2, 0.2, 13.0, 13.1, 13.1], "log10_prefactor": 15.9}, {"step": "Mo* → Mo(s)", "values": "as above"}]}, "by_thermodynamics": {"about": "Each reactant's most favourable overall reaction by itself or with the film, whatever its rate, among the calculated solids and this network's gases, by rev-vdW-DF2's free energy at 300 °C.", "Mo((CH3)3CN)2(N(CH3)2)2": {"reaction": "27/2 Mo3Si(s) + Mo((CH3)3CN)2(N(CH3)2)2(g) → 7/2 Mo5Si3(s) + Si3N4(s) + 12 Mo2C(s) + 15 H2(g)", "electronic energy, and free energy at 200, 300 and 400 °C with each gas at 1 bar, in eV": {"rev-vdW-DF2": [-3.85, -14.81, -16.38, -17.98], "r²SCAN+rVV10": [-1.85, -12.81, -14.37, -15.98], "optB88-vdW": [-4.35, -15.3, -16.87, -18.48], "RPBE": [0.75, -10.21, -11.78, -13.39]}, "agreement": "The functionals agree on the sign at 300 °C, where they differ by up to 5.09 eV, or 34% of its mean size."}, "SiH3N(CH3)2": {"reaction": "53/16 Mo3Si(s) + SiH3N(CH3)2(g) → 19/16 Mo5Si3(s) + 1/4 Si3N4(s) + 2 Mo2C(s) + 9/2 H2(g)", "electronic energy, and free energy at 200, 300 and 400 °C with each gas at 1 bar, in eV": {"rev-vdW-DF2": [-1.66, -4.09, -4.44, -4.81], "r²SCAN+rVV10": [-1.33, -3.76, -4.12, -4.48], "optB88-vdW": [-1.66, -4.09, -4.44, -4.81], "RPBE": [-0.62, -3.06, -3.41, -3.78]}, "agreement": "The functionals agree on the sign at 300 °C, where they differ by up to 1.03 eV, or 25% of its mean size."}}, "decomposition_in_the_gas": {"method": "Single points in Gaussian bases in our DFT code, on PBE0-D3(BJ) structures, for the single steps that a search with the learned potential OrbMol-v2 found likeliest. Saddles have transition-state theory's rates, and bonds that break without one a ceiling, from rejoining at every collision. The rates are for 10 Pa of the vapour in 100 Pa of N2, and are forward ones alone, so less is lost where the products rejoin. Surfaces, chains and routes of several steps aren't counted, and can be far faster. Against 5 measured rates of silanes' and aluminium alkyls' eliminations at high pressure, the rates were off by a mean factor of 18.1 in ωB97M-V, 19.8 in PBE0-D3(BJ) and 86.0 in r²SCAN-D4. As free-energy barriers, in ωB97M-V, 8 differences between them of over 0.2 eV (0.68 on average) were 29% off, and 100% had the right sign. So ωB97M-V missed our pass mark (tenfold, with differences under 50% off and 85% right in sign). No transition metal's rate was checked, nor the slowing at low pressure. These rates aren't in the simulation.", "Mo((CH3)3CN)2(N(CH3)2)2": {"fastest_at_400_°C": "Mo((CH3)3CN)2(N(CH3)2)2 → Mo(CH3C(CH3)N)((CH3)3CN)(N(CH3)2)2 + CH3", "log10 of a ceiling on the calculated channels' forward rate per second at 200, 300 and 400 °C": {"ωB97M-V": [-6.4, -2.9, 0.1], "PBE0-D3(BJ)": [-5.2, -2.0, 0.5], "r²SCAN-D4": [-5.2, -1.6, 1.5], "ωB97M(2)": [-6.3, -3.0, -0.6]}}, "SiH3N(CH3)2": {"fastest_at_400_°C": "SiH3N(CH3)2 → SiHN(CH3)2 + H2", "log10 of the calculated channels' forward rate per second at 200, 300 and 400 °C": {"ωB97M-V": [-14.8, -9.8, -6.3], "PBE0-D3(BJ)": [-13.4, -8.7, -5.3], "r²SCAN-D4": [-12.9, -8.3, -4.9], "ωB97M(2)": [-15.8, -10.6, -7.0], "CCSD(T)": [-15.0, -10.0, -6.5]}}}}, "simulated_growth": {"about": "Simulated every 25 °C. Growth is the metal's atoms a nm² in the last cycle, and counts from 0.15. It's unlimited, as in chemical vapour deposition, if it's over 30 or if a dose of the precursor by itself still deposits over a quarter as much after 200 to 1,900 s of it, on the shared steps, which lack any traps or routes that this cycle's add. That deposit may then still be changing, by tenfold or more. What one reactant deposits otherwise is named at about that share, and etching is a net loss of the metal. Such rates assume an endless supply of gas. Self-limited growth needn't be saturated, since the cycle may clear the residues that stop a reactant by itself. A window is where growth is self-limited, the metal's share of the deposit is within 9 at.% of the film's, the precursor doesn't go on depositing with its residues, and no foreign solid is named. One is named only if it's favoured at the end of every dose (in unlimited growth, of the precursor's), among the elements and the incomplete set of compounds, nearly all binary, that were calculated. The face also has to hold over one atom a nm² of each of its foreign elements, even if only in whole ligands, so a solid may be favoured within a window too. Of several, the one that gains most for each of its atoms is named, though another may be more stable. Where the cycles swing, and no solid passes that test in all of them, one that passes it in over half of them is named. Wherever growth passed those tests as self-limited, up to five cycles were also run with the precursor's dose 100 times as long, and likewise with that of any co-reactant with Al or Zn. The precursor's part of a deposit is its metal, and that co-reactant's is all the rest. Unless that part was then under 4.5 atoms a nm², or under 7.5 times the usual growth, whole runs followed with the dose 10 and 100 times as long, and one that swings gives its mean. A rise from one length to the next is steep if each usual dose's length adds over 0.15 atoms a nm², and over a quarter of the usual growth. Growth doesn't count as self-limited where that part passes 45 atoms a nm² (80 for the precursor on a metal, with a co-reactant of Si or B, or with one of Al or Zn where the precursor alone deposits under 0.15) with or after a steep rise, even if it then levels off. Where the hundredfold dose gave under 45, but over 13.5 and over 22.5 times the usual growth, a dose 1,000 times as long was run too, which counts only if its own rise is steep. All those runs start from the clean face, which a longer dose can poison sooner, so a rise can be missed. The amounts are given up to 400 °C, and not for the further runs. All four functionals put every checked deposition from a halide, a carbonyl or RuO4 too far uphill, by about half of its enthalpy's mean size, so a lack of growth, or etching, may be false even where they agree.", "doubt": "Any metal from the precursor by itself grows at this compound face's rates, though it would soon cover the face, so such growth may be false. The precursor's carbon has no sink in the model's main runs, so any that stays shuts the face, and limits the growth by assumption. A lack of deposition by the precursor alone, or a window's upper end, is therefore no sign that it's stable. In the other limit, if its carbon can also become graphite with no barrier, which may be too easy, the precursor alone first goes on depositing at 250 °C in rev-vdW-DF2. Only bare C atoms and chains become graphite, so any other fragments can jam the face, and delay that by over 100 K. At 275 and 400 °C in rev-vdW-DF2 the cycles don't settle, but swing, and their mean is given. Such swings need the model's uniform layer, and may not be real. In rev-vdW-DF2 at 350 to 400 °C a dose converts or removes nearly all of the main solid in the one layer within reach, so with a deeper reach it might go on. Near or below the simulated amounts of N*, DFT's layers rebuild the face or react, so their saturation is unsure, and a real face may go on reacting.", "rev-vdW-DF2": {"outcomes": {"50 to 150 °C": "no growth of Mo3Si, with solid Si3N4 favoured", "175 °C": "no growth of Mo3Si, with solid C favoured", "200 °C": "no growth of Mo3Si, with solid Si3N4 favoured", "225 to 250 °C": "self-limited growth, off the film's composition, with solid Si3N4 favoured", "275 to 300 °C": "growth, off the film's composition, with solid C favoured; the deposit rises steeply with a longer dose of Mo((CH3)3CN)2(N(CH3)2)2, to several layers", "325 °C": "growth, off the film's composition, with solid C favoured; the deposit rises steeply with a longer dose of Mo((CH3)3CN)2(N(CH3)2)2, to several layers; the precursor by itself deposits more if its residues can form MoN", "350 °C": "unlimited growth, off the film's composition, with solid C favoured; a dose converts or removes nearly all of the main solid within reach, so the amounts may depend on that assumed depth", "375 to 400 °C": "unlimited growth, off the film's composition, with solid C favoured; a dose converts or removes nearly all of the main solid within reach, so the amounts may depend on that assumed depth; the precursor by itself deposits more if its residues can form MoN", "425 °C": "unlimited growth, off the film's composition, with solid C favoured; the precursor by itself deposits more if its residues can form MoN", "450 to 650 °C": "unlimited growth, off the film's composition, with solid C favoured; the precursor by itself deposits more if its residues can form MoC"}, "°C": [100, 150, 200, 250, 300, 350, 400], "Mo in a cycle": [0.02, 0.041, 0.13, 3.4, 8.8, 80, 120], "Si in a cycle": [0, 0, 0.26, 6.8, 18, 160, 230], "Mo from the precursor alone, with no sink for its carbon": [0.03, 0, 0, 0.087, 0.64, 5.3, 88], "the same if its residues can form solids": [0.019, 0, 0, 0.0056, 1.9, 18, 150], "Mo from the precursor alone, if its residues can form solids, and its carbon graphite, with no barrier": [0.024, 0, 0, 0.22, 4.8, 51, 450], "atoms a nm² in a cycle with longer doses of Mo((CH3)3CN)2(N(CH3)2)2": {"225 °C, where a longer dose's amounts are still changing": {"times as long": [1, 10, 100], "Mo": [0.75, 2.0, 4.8], "Si": [1.5, 4.1, 9.7]}, "250 °C": {"times as long": [1, 10, 100], "Mo": [3.4, 12, 32], "Si": [6.8, 24, 64]}, "275 °C": {"times as long": [1, 10, 100], "Mo": [6.8, 40, 130], "Si": [14, 80, 260]}, "300 °C": {"times as long": [1, 10, 100], "Mo": [8.8, 110, 410], "Si": [18, 230, 830]}, "325 °C": {"times as long": [1, 10, 100], "Mo": [12, 220, 1200], "Si": [25, 440, 2400]}}, "still_changing_in_the_last_cycle": "125 to 175 and 375 °C", "earlier_cycles_that_did_grow_where_the_last_doesn't,_if_ten_or_more": {"100 °C": 17, "125 °C": 11, "150 °C": 21, "175 °C": 23, "200 °C": 17}, "where_the_layer_swings_from_cycle_to_cycle_so_that_the_last_ones'_mean_is_given": "275 and 400 to 650 °C", "C left in broken ligands by its first dose": [3.0, 4.0, 3.4, 5.2, 6.1, 5.1, 3.0], "at_200_°C_where_the_cycles_give_no_growth": {"left_on_each_nm2": {"N*": 18, "C2*": 3.4, "CH3C(CH)N*": 2.1, "CH3C(C)CH*": 0.089}, "most_limiting_step": "2 N* → N2*, in the dose and purge of Mo((CH3)3CN)2(N(CH3)2)2. Its barrier on the bare face is 1.23 eV. Made ten times faster both ways, it raises the growth a few cycles later from 0.13 to 0.29, the most of 29 tried that pile up no residue. Over the last 20 of 200 more cycles the mean growth is 0.39 with that haste, and 0.13 without."}}, "r²SCAN+rVV10": {"outcomes": {"50 to 200 °C": "no growth of Mo3Si, with solid Si3N4 favoured", "225 to 250 °C": "no growth of Mo3Si, with solid C favoured", "275 °C": "no growth of Mo3Si, with solid Si3N4 favoured", "300 to 350 °C": "self-limited growth, off the film's composition, with solid Si3N4 favoured", "375 to 400 °C": "growth, off the film's composition, with solid C favoured; the deposit rises steeply with a longer dose of Mo((CH3)3CN)2(N(CH3)2)2, to several layers", "425 °C": "unlimited growth, off the film's composition, with solid Si3N4 favoured", "450 °C": "unlimited growth, off the film's composition, with solid C favoured; a dose converts or removes nearly all of the main solid within reach, so the amounts may depend on that assumed depth", "475 to 500 °C": "unlimited growth, off the film's composition, with solid C favoured; a dose converts or removes nearly all of the main solid within reach, so the amounts may depend on that assumed depth; the precursor by itself deposits more if its residues can form MoN", "525 to 550 °C": "unlimited growth, off the film's composition, with solid C favoured; the precursor by itself deposits more if its residues can form MoN", "575 to 650 °C": "unlimited growth, off the film's composition, with solid C favoured; the precursor by itself deposits more if its residues can form MoC"}, "°C": [100, 150, 200, 250, 300, 350, 400], "Mo in a cycle": [0.019, 0, 0, 0.014, 0.42, 5.7, 16], "Si in a cycle": [0.038, 0, 0, 0.01, 0.84, 11, 32], "Mo from the precursor alone, with no sink for its carbon": [0.026, 0, 0, 0, 0, 0.18, 1.1], "the same if its residues can form solids": [0.027, 0, 0, 0, 0, 0.33, 2.8], "Mo from the precursor alone, if its residues can form solids, and its carbon graphite, with no barrier": [0.027, 0, 0, 0, 0, 0.4, 5.1], "atoms a nm² in a cycle with longer doses of Mo((CH3)3CN)2(N(CH3)2)2": {"300 °C": {"times as long": [1, 10, 100], "Mo": [0.42, 1.0, 3.3], "Si": [0.84, 2.0, 6.6]}, "325 °C": {"times as long": [1, 10, 100], "Mo": [1.8, 3.3, 15], "Si": [3.5, 6.6, 31]}, "350 °C": {"times as long": [1, 10, 100], "Mo": [5.7, 18, 68], "Si": [11, 36, 140]}, "375 °C": {"times as long": [1, 10, 100], "Mo": [10, 43, 230], "Si": [21, 86, 460]}, "400 °C": {"times as long": [1, 10, 100], "Mo": [16, 96, 670], "Si": [32, 190, 1300]}}, "earlier_cycles_that_did_grow_where_the_last_doesn't,_if_ten_or_more": {"125 °C": 29, "150 °C": 13}, "where_the_layer_swings_from_cycle_to_cycle_so_that_the_last_ones'_mean_is_given": "525 to 650 °C", "C left in broken ligands by its first dose": [6.0, 1.4, 1.2, 2.8, 4.7, 5.9, 6.3], "at_275_°C_where_the_cycles_give_no_growth": {"left_on_each_nm2": {"N*": 18, "C2*": 3.0, "CH3C(CH)N*": 2.4, "Si*": 0.064}, "most_limiting_step": "2 N* → N2*, in the dose and purge of Mo((CH3)3CN)2(N(CH3)2)2. Its barrier on the bare face is 1.28 eV. Made ten times faster both ways, it raises the growth a few cycles later from 0.084 to 0.17, the most of 24 tried that pile up no residue. Over the last 20 of 200 more cycles the mean growth is 0.15 with that haste, and 0.081 without."}}, "optB88-vdW": {"°C": [100, 150, 200, 250, 300, 350, 400], "Mo in a cycle": [0.0094, 0.04, 0.029, 1.1, 43, 91, 220], "Si in a cycle": [0, 0, 0, 2.3, 85, 180, 450], "Mo from the precursor alone, with no sink for its carbon": [0.022, 0, 0, 0.0095, 0.26, 2.7, 22], "the same if its residues can form solids": [0.019, 0, 0, 0, 0.51, 5.6, 41], "Mo from the precursor alone, if its residues can form solids, and its carbon graphite, with no barrier": [0.026, 0, 0, 0.021, 0.53, 8.1, 57], "atoms a nm² in a cycle with longer doses of Mo((CH3)3CN)2(N(CH3)2)2": {"250 °C": {"times as long": [1, 10, 100], "Mo": [1.1, 2.8, 9.5], "Si": [2.3, 5.6, 19]}}, "still_changing_in_the_last_cycle": "150 to 250 °C", "earlier_cycles_that_did_grow_where_the_last_doesn't,_if_ten_or_more": {"100 °C": 16, "125 °C": 10, "150 °C": 25, "175 °C": 27, "200 °C": 23, "225 °C": 93}, "C left in broken ligands by its first dose": [0.86, 2.9, 0.43, 1.2, 2.9, 3.9, 1.0], "at_225_°C_where_the_cycles_give_no_growth": {"left_on_each_nm2": {"N*": 18, "CH3C(CH)N*": 3.8, "CH3C(C)CH*": 0.42, "C2*": 0.27}, "most_limiting_step": "2 N* → N2*, in the dose and purge of Mo((CH3)3CN)2(N(CH3)2)2. Its barrier on the bare face is 1.29 eV. Made ten times faster both ways, it raises the growth a few cycles later from 0.15 to 2.7, the most of 31 tried that pile up no residue. Over the last 20 of 200 more cycles the mean growth is 1.7 with that haste, and 0.12 without."}}, "RPBE": {"outcomes": {"50 to 650 °C": "no growth of Mo3Si"}, "°C": [100, 150, 200, 250, 300, 350, 400], "Mo in a cycle": [0, 0, 0, 0, 0, 0, 0], "Si in a cycle": [0, 0, 0, 0, 0, 0, 0], "Mo from the precursor alone, with no sink for its carbon": [0, 0, 0, 0, 0, 0, 0], "Mo from the precursor alone, if its residues can form solids, and its carbon graphite, with no barrier": [0, 0, 0, 0, 0, 0, 0], "C left in broken ligands by its first dose": [0, 0, 0, 0, 0, 0, 0], "at_400_°C_where_the_cycles_give_no_growth": {"left_on_each_nm2": {"Si*": 12}}}, "rev-vdW-DF2, if every adsorbate crowds every other": {"50 to 225 °C": "no growth of Mo3Si, with solid Si3N4 favoured", "250 to 500 °C": "no growth of Mo3Si; the precursor by itself deposits more if its residues can form MoN", "525 to 600 °C": "no growth of Mo3Si; the precursor by itself deposits more if its residues can form MoC", "625 to 650 °C": "no growth of Mo3Si"}}, "one_simulated_cycle": {"about": "The mean of the last 26 of the 100 cycles, which swing, of rev-vdW-DF2's simulation at 275 °C, on each nm². Only the largest amounts are given.", "doses": [{"dose": "Mo((CH3)3CN)2(N(CH3)2)2", "gases_given_off_less_taken_up": {"H2(g)": 19, "CH3C(CH2)CH3(g)": 14, "CH3NCH2(g)": 11, "Mo((CH3)3CN)2(N(CH3)2)2(g)": -6.8, "HCN(g)": 4.0, "N2(g)": 0.38}, "left_after_its_purge": {"N*": 16, "C2*": 5.2, "CH3C(C)CH*": 0.77, "Si*": 0.23}, "change_in_solids": {"MoSi2(s)": 5.2, "Mo5Si3(s)": 0.33}}, {"dose": "SiH3N(CH3)2", "gases_given_off_less_taken_up": {"H2(g)": 35, "SiH3N(CH3)2(g)": -14, "HCN(g)": 13, "CH3NCH2(g)": 7.8, "N2(g)": 2.1, "C2H2(g)": 0.01}, "left_after_its_purge": {"Si*": 12, "C2*": 4.6, "N*": 3.7, "CH3C(C)CH*": 0.44, "CH3C(CH)N*": 0.3}, "change_in_solids": {"MoSi2(s)": 1.6, "Mo5Si3(s)": -0.33}}]}, "simulated_window_up_to_400_°C": {"rev-vdW-DF2": "none", "r²SCAN+rVV10": "none", "optB88-vdW": "none", "RPBE": "none", "agreement": "No functional has one.", "rev-vdW-DF2, if every adsorbate crowds every other": "none", "self-limited growth, without the window's other conditions": {"rev-vdW-DF2": "225 to 250 °C", "r²SCAN+rVV10": "300 to 350 °C", "optB88-vdW": "250 to 275 °C", "RPBE": "none"}}}